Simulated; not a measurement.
{"formula": "RuSnSb6", "space_group": "C2/m", "property": "relaxed structure and formation energy", "method": {"name": "r²SCAN+rVV10", "program": "dft"}, "notes": ["A learned potential took the relaxation's first steps, and DFT finished it. No distortion of lower symmetry was looked for, except any that an order of spins or orbitals brings, so the crystal may be unstable against one.", "The values with spin–orbit coupling rest on a further run, with no atom moved. All the others leave it out.", "The hull is built from a list of measured and predicted phases of these elements, in the same method. Most of those were relaxed by a learned potential and then loosely by DFT, which in a few left the potential's cell as it was.", "In our tests the cohesive energies of 22 transition metals missed by 0.4 eV per atom on average, and a compound carries its elements' errors in proportion.", "The states at the Fermi level are averaged over about 0.1 eV.", "A label such as Sb1 counts that element's sites, in the structure's order.", "The formation energy is relative to hcp Ru, grey Sn and rhombohedral Sb.", "Our list of phases has no other structure of this formula, so none was compared."], "structure": {"cell": {"a": 13.707, "b": 9.569, "c": 9.778, "beta": 134.4}, "sites": [["Ru", "4e", 0.25, 0.25, 0], ["Sn", "4f", 0.25, 0.25, 0.5], ["Sb", "4i", 0.1293, 0, 0.2634], ["Sb", "4i", 0.1777, 0, 0.0213], ["Sb", "8j", 0.0212, 0.3509, 0.8717], ["Sb", "8j", 0.1452, 0.153, 0.6681]], "relaxed_in": "r²SCAN+rVV10", "before_relaxation": {"source": "a calculated one from the Alexandria database", "space_group": "C2/m", "cell": {"a": 13.894, "b": 9.659, "c": 9.919, "beta": 134.4}, "sites": [["Ru", "4e", 0.25, 0.25, 0], ["Sn", "4f", 0.25, 0.25, 0.5], ["Sb", "4i", 0.1261, 0, 0.2582], ["Sb", "4i", 0.1798, 0, 0.0205], ["Sb", "8j", 0.0222, 0.3497, 0.8732], ["Sb", "8j", 0.146, 0.1527, 0.6702]]}}, "values": {"formation_energy_eV_per_atom": -0.019, "energy_above_hull_meV_per_atom": 96, "cohesive_energy_eV_per_atom": 3.39, "band_gap_eV": 0.0, "states_at_fermi_level_per_eV_per_atom": 0.3, "unenhanced_sommerfeld_coefficient_mJ_per_K2_per_mol_of_atoms": 0.71, "density_g_per_cm3": 6.89, "volume_Å3_per_atom": 28.63, "magnetic_order": "none", "formation_energy_with_spin_orbit_eV_per_atom": -0.018, "band_gap_with_spin_orbit_eV": 0.0, "states_at_fermi_level_with_spin_orbit_per_eV_per_atom": 0.3, "dimensions_of_bonding": 3, "is_polar": false, "nearest_neighbours_Å": {"Ru–Sb": 2.61, "Sb–Sb": 2.85, "Sn–Sb": 2.91}, "neighbours": {"Ru": "6 Sb (2 at 2.61, 2 at 2.63 and 2 at 2.65 Å) [octahedron, angles 82 to 98°]", "Sn": "6 Sb (2 at 2.91, 2 at 2.99 and 2 at 3.01 Å) [octahedron, angles 77 to 103°]", "Sb1": "2 Sb at 2.87 and 3.01 Å and 2 Sn at 2.91 Å", "Sb2": "2 Ru at 2.65 Å and 2 Sb at 2.87 and 3.01 Å", "Sb3": "1 Ru at 2.61 Å, 2 Sb at 2.85 and 2.94 Å and 1 Sn at 3.01 Å", "Sb4": "1 Ru at 2.63 Å, 2 Sb at 2.89 and 2.93 Å and 1 Sn at 2.99 Å"}, "lowest_mixture_of_other_formulas": [{"formula": "RuSb2", "space_group": "Pnnm", "share_of_atoms": 0.375, "formation_energy_eV_per_atom": -0.296, "structure_is_from": "the Materials Project"}, {"formula": "Sb", "share_of_atoms": 0.375}, {"formula": "SnSb", "space_group": "C2/m", "share_of_atoms": 0.25, "formation_energy_eV_per_atom": -0.014, "structure_is_by_analogy": true}], "energy_above_that_mixture_meV_per_atom": 96}, "notes_on_the_results": {"notes": ["No lower state came from starting with parallel or opposed spins."], "on_the_method": {"known_error": "On compounds with a large volume per atom in our tests, it missed measured formation enthalpies by 0.06 eV per atom and volumes by 1.7% on average. Its competing phases and elements may have used any of our builds. Put on one zero, their energies agreed within 0.13 meV per atom in nine of ten, but about one magnetic run in fifty ended in another state."}}, "run_times": {"relaxation_and_ground_state": ["The learned potential PET-MAD, first guess at the structure, which DFT may not use (16 atoms): 17 s on 4 vCPUs (Intel Xeon).", "r²SCAN+rVV10 single point, 12 runs: from 10 s (16 atoms, 72 k-points, light settings) to 47 s (32 atoms, 50 k-points, spin-polarised, light settings) on 16 vCPUs (Intel Xeon), summing to 4.8 min.", "r²SCAN+rVV10 relaxation (16 atoms, 105 k-points, 6 steps): 28 s on 16 vCPUs (Intel Xeon).", "r²SCAN+rVV10 single point with band energies (16 atoms, 105 k-points, bands at 171 k-points): 51 s on 16 vCPUs (Intel Xeon).", "r²SCAN+rVV10 single point with density of states (16 atoms, 45 k-points, 360-point k-mesh for the density of states): 25 s on 16 vCPUs (Intel Xeon).", "r²SCAN+rVV10+SOC single point with density of states (16 atoms, 45 k-points, 360-point k-mesh for the density of states): 93 s on 16 vCPUs (Intel Xeon).", "Together these used 2.2 vCPU-hours."]}}